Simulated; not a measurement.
{"formula": "AgGaGeO4", "space_group": "I-4", "property": "infrared spectrum", "method": {"name": "r²SCAN, from the harmonic vibrations at Γ and the Born charges", "program": "dft", "known_error": "In our tests of r²SCAN on 200 measured infrared and Raman lines of 41 crystals, half of the frequencies were within 1.6% and nine in ten within 7%, soft ones worst, but no intensity was compared with a measurement."}, "notes": ["By symmetry, the optical modes are 3A, seen in Raman spectra alone; and 5B + 5E, seen in both Raman and infrared spectra.", "Only a few kinds of bond are examined in naming a mode's motion, so it may also stretch others.", "The lines are at their harmonic, transverse frequencies. Stability away from Γ wasn't calculated. Intensities are areas, averaged over directions and for a mole of the formula as it's written. A relative one has the largest as 100, and is null where symmetry forbids the line. Brackets give the direction of the field that is absorbed. Only the main shares of the kinetic energy are given.", "The remaining notes are on the crystal's structure and ground state.", "r²SCAN puts Cu's and Ag's filled d levels too high, so such a compound's gap is typically 0.8 to 1.5 eV too narrow, and can close."], "caution": "Some of these results are doubtful; see the notes after them.", "values": {"infrared_active_lines": 10, "strongest_line_cm-1": 790, "its_intensity_km_per_mol": 1117, "total_intensity_km_per_mol": 3675, "highest_polar_longitudinal_frequency_cm-1": 850, "lines": [{"frequency_cm-1": 68, "symmetry": "B (∥ c)", "relative_intensity": 1, "raman_active": true, "kinetic_energy": "Ag 65%, Ga 16%"}, {"frequency_cm-1": 90, "symmetry": "E (⊥ c)", "relative_intensity": 3, "raman_active": true, "kinetic_energy": "Ag 53%, O 26%, Ge 16%"}, {"frequency_cm-1": 183, "symmetry": "E (⊥ c)", "relative_intensity": 3, "raman_active": true, "kinetic_energy": "O 66%, Ga 22%"}, {"frequency_cm-1": 262, "symmetry": "B (∥ c)", "relative_intensity": 36, "raman_active": true, "kinetic_energy": "O 68%, Ga 32%"}, {"frequency_cm-1": 276, "symmetry": "E (⊥ c)", "relative_intensity": 19, "raman_active": true, "kinetic_energy": "O 34%, Ge 32%, Ga 31%"}, {"frequency_cm-1": 277, "symmetry": "A", "relative_intensity": null, "raman_active": true, "kinetic_energy": "O 100%"}, {"frequency_cm-1": 289, "symmetry": "B (∥ c)", "relative_intensity": 4, "raman_active": true, "kinetic_energy": "Ge 49%, O 32%, Ga 19%"}, {"frequency_cm-1": 434, "symmetry": "A", "relative_intensity": null, "raman_active": true, "kinetic_energy": "O 100%"}, {"frequency_cm-1": 498, "symmetry": "B (∥ c)", "relative_intensity": 0, "raman_active": true, "kinetic_energy": "O 82%"}, {"frequency_cm-1": 501, "symmetry": "E (⊥ c)", "relative_intensity": 93, "raman_active": true, "kinetic_energy": "O 66%, Ga 17%, Ge 17%"}, {"frequency_cm-1": 764, "symmetry": "B (∥ c)", "relative_intensity": 69, "raman_active": true, "kinetic_energy": "O 88%", "motion": "stretches Ge–O and Ga–O"}, {"frequency_cm-1": 790, "symmetry": "E (⊥ c)", "relative_intensity": 100, "raman_active": true, "kinetic_energy": "O 88%", "motion": "stretches Ge–O and Ga–O"}, {"frequency_cm-1": 846, "symmetry": "A", "relative_intensity": null, "raman_active": true, "kinetic_energy": "O 100%", "motion": "stretches Ge–O and Ga–O"}]}, "structure": {"cell": {"a": 5.148, "c": 7.786}, "sites": [["Ag", "2a", 0, 0, 0], ["Ga", "2b", 0, 0, 0.5], ["Ge", "2c", 0, 0.5, 0.25], ["O", "8g", 0.1525, 0.2603, 0.3738]], "relaxed_in": "r²SCAN", "starting_structure": "a calculated one from the Alexandria database"}, "ground_state": {"method": "r²SCAN", "program": "dft", "energy_above_hull_meV_per_atom": 67, "magnetic_order": "none"}, "notes_on_the_results": {"notes": ["The second strongest line, at 501 cm⁻¹, is 93% as strong as the strongest, so a small error could make them change places.", "The Born charges, as means over directions and each element's atoms, are 1.29 for Ag, 2.91 for Ga, 3.27 for Ge and −1.87 for O. A line's dipole needn't follow from the mean Born charges, since their principal values run from −2.69 to −1.15 for O."]}, "run_times": {"this_property": ["r²SCAN DFPT Γ-point phonons, permittivity and Born charges with their ground state (7 atoms, 144 k-points, further k-points of its own for the field's response): 17 s on 16 vCPUs (AMD EPYC)."]}}